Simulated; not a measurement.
{"material": "amorphous Sb₄₉Te₅₁", "family": "selector and phase-change alloys", "design": {"base": "Te", "second": "Sb", "second_percent": 49, "third": null, "third_percent": 0, "fourth": null, "fourth_percent": 0}, "nominal_atomic_percent": {"Sb": 49.0, "Te": 51.0}, "method": "One cell of this glass, which learned potentials quenched from the melt and DFT then relaxed. One cell's values scatter about the glass's. The melts were cooled under a load, which was chosen to bring six trial glasses near their measured densities. So fast a quench leaves more disorder than a real glass has, and the composition may really crystallise or unmix. The cells were relaxed in r²SCAN+rVV10 at one k-point, without spin, first by VASP and then more tightly by our DFT code, which moved this cell's atoms by up to 0.04 Å. The density, the neighbours, the spectrum and HSE06's levels are our DFT code's, of the cells as it left them. The moduli, the formation energy and any dielectric constant are VASP's, of the cells as VASP had left them. A cell counts as relaxed if no force is over 0.15 eV/Å. A learned potential proposes how the ions follow a strain or a field, and directions in which it slides are pinned. That can leave one cell's modulus a fifth too high. The moduli are Voigt's averages, an upper bound. Neighbours are counted within 0.4 Å of the sum of their covalent radii but not across four-membered rings, and their means are over the atoms. The mean bond length averages each kind of bond's median. The formation energy is from the elements' crystals and molecules, whose runs had their own cutoff and k-meshes, with no correction. The electrons' responses are plain r²SCAN's. The spectrum is our DFT code's, of independent electrons on a 2×2×2 mesh, with the empty bands raised by HSE06's shift. Tauc's line is fitted where α is 100,000 to 400,000 per cm. The index is at 1550 nm, from that spectrum alone. The index leaves out the defects' absorption, below the Tauc gap or under 0.25 eV in r²SCAN. A nearly gapless cell's index can be a fifth from the others'. In plain r²SCAN this cell's gap is 0.29 eV at Γ, but 0.03 eV on the spectrum's mesh, so a gap at Γ overstates its band gap.", "check_against_measurements": {"summary": "Against measurements on chalcogenide films and glasses, this method's mean error, and its root-mean-square error in a change, were: density 3% low and 4% (32 cases, and 1 with no value); Young's modulus 14% low and 20% (32 cases); index 7% high and 11% (18 cases); dielectric constant κ 4% high and 24% (8 cases, and 2 with no value); Tauc gap 22% low and 29% (27 cases). Over amorphous materials of all sorts, they were 1% high and 2% for 50 bond lengths, and 1% high and 13% for 53 coordination numbers. Between like materials the Tauc gap did no better than predicting no change. There were too few cases to judge dielectric constant κ. No formation energy or thermal conductivity was compared. The check didn't have our DFT code's relaxation, spectra and levels, so the errors with those are untested.", "properties": {"density": {"bar": "met", "least_change_taken_as_resolved": "10%"}, "Young's modulus": {"bar": "missed, with an error in a change of 20%, against a bar of 13% and 44% for predicting no change", "least_change_taken_as_resolved": "22%"}, "refractive index": {"bar": "missed, with an error in a change of 11%, against a bar of 3.5% and 22% for predicting no change", "least_change_taken_as_resolved": "13%"}, "mean bond length": {"bar": "missed, with an error in a change of 2.7% among films, against a bar of 2% and 22% for predicting no change", "least_change_taken_as_resolved": "4%"}, "mean coordination number": {"bar": "missed, with an error in a change of 13% (15% among films), against a bar of 10% and 69% for predicting no change", "least_change_taken_as_resolved": "17%"}}, "failed": {"Tauc gap, between like materials": "an error in a change of 29%, against a bar of 9% and 24% for predicting no change"}}, "atoms_in_the_cell": {"Sb": 50, "Te": 52}, "density_g_per_cm3": 5.919, "youngs_modulus_gpa": null, "mean_coordination": 2.706, "mean_bond_length_angstrom": 2.908, "formation_energy_ev_per_atom": 0.02, "refractive_index": 5.186, "tauc_gap_ev": 0.456, "bulk_modulus_gpa": null, "shear_modulus_gpa": null, "hse06_gap_between_levels_at_gamma_ev": 0.397, "failures": ["It gave no response to a field. As VASP had left it, its gap in r²SCAN is under 0.25 eV, which is too narrow for a finite field."], "structure_from_the_learned_potential": {"cubic_cell_side_angstrom": 15.038, "positions_angstrom": {"Sb": [[6.791, 1.258, 10.608], [7.737, 0.544, 4.361], [2.288, 11.194, 5.626], [13.725, 6.565, 10.187], [4.359, 3.77, 6.528], [7.635, 6.685, 2.966], [0.318, 13.872, 2.955], [10.78, 6.474, 7.376], [2.548, 13.199, 14.926], [12.405, 0.841, 0.344], [8.398, 13.809, 10.527], [10.998, 11.764, 5.046], [2.231, 5.981, 12.501], [13.573, 5.914, 7.377], [11.889, 12.412, 12.654], [9.526, 3.767, 1.323], [7.582, 1.963, 14.82], [4.617, 14.887, 9.09], [5.151, 8.99, 9.884], [9.628, 8.583, 0.014], [13.203, 9.109, 2.337], [12.633, 13.375, 8.836], [11.567, 11.311, 0.273], [8.177, 8.878, 6.633], [1.235, 3.252, 3.454], [9.629, 10.866, 11.686], [2.071, 9.408, 2.784], [3.825, 0.457, 1.4], [4.083, 12.612, 12.525], [13.612, 10.064, 12.406], [14.8, 11.385, 8.605], [12.041, 2.601, 4.902], [10.47, 5.913, 3.319], [4.145, 7.516, 6.143], [13.377, 1.923, 11.596], [5.684, 10.416, 3.543], [9.717, 4.316, 5.689], [9.108, 12.746, 0.665], [2.165, 9.156, 14.915], [12.389, 14.094, 6.03], [6.615, 5.191, 12.121], [14.193, 8.422, 5.993], [8.213, 13.168, 7.725], [0.344, 12.048, 11.332], [10.669, 2.763, 8.499], [2.917, 0.241, 5.718], [7.525, 5.533, 9.297], [0.231, 7.322, 3.47], [14.782, 4.336, 0.055], [3.869, 1.854, 13.372]], "Te": [[3.19, 13.418, 3.396], [1.084, 3.379, 12.744], [2.651, 14.719, 11.183], [14.984, 10.862, 0.218], [10.865, 0.858, 10.614], [2.491, 10.293, 11.665], [14.622, 0.416, 9.237], [6.053, 12.248, 9.888], [8.466, 12.775, 4.248], [9.967, 14.899, 14.028], [12.273, 13.271, 2.152], [7.541, 2.712, 8.194], [14.875, 6.996, 13.728], [5.698, 10.33, 6.464], [13.442, 4.529, 3.411], [2.174, 5.201, 1.525], [14.618, 11.553, 4.729], [7.934, 6.333, 0.009], [11.419, 8.311, 4.695], [10.348, 11.133, 7.799], [4.095, 2.318, 3.982], [2.208, 12.963, 7.838], [10.479, 5.277, 10.031], [5.774, 14.467, 6.23], [4.348, 11.08, 0.375], [14.239, 14.892, 13.272], [0.609, 1.511, 1.215], [10.464, 8.214, 12.419], [11.958, 3.396, 13.981], [2.795, 2.102, 8.157], [8.602, 3.107, 12.33], [5.213, 3.582, 0.244], [2.128, 5.372, 5.846], [4.474, 7.898, 2.955], [7.061, 6.322, 5.92], [7.717, 11.184, 13.744], [4.522, 3.533, 11.078], [6.536, 14.644, 1.831], [5.349, 8.243, 12.51], [4.602, 6.293, 8.831], [13.75, 2.883, 8.0], [1.809, 8.976, 7.372], [10.489, 1.435, 2.747], [6.068, 14.968, 13.268], [1.463, 6.516, 9.841], [7.962, 8.569, 9.478], [9.942, 0.346, 6.717], [12.775, 9.211, 9.67], [8.32, 9.592, 3.093], [7.355, 3.71, 3.18], [12.001, 7.091, 0.75], [0.061, 0.681, 5.12]]}}, "structure_relaxed_by_dft": {"cubic_cell_side_angstrom": 15.283, "positions_angstrom": {"Sb": [[6.855, 1.188, 10.722], [8.0, 0.458, 4.323], [2.511, 11.528, 5.676], [13.984, 6.864, 10.253], [4.494, 3.734, 6.44], [8.27, 6.779, 3.322], [0.362, 14.116, 3.002], [11.104, 6.454, 7.475], [2.193, 13.386, 14.922], [12.38, 0.921, 0.206], [8.49, 14.042, 10.664], [11.337, 11.984, 5.175], [2.371, 5.99, 12.509], [13.949, 6.084, 7.463], [11.988, 12.328, 13.528], [9.445, 3.862, 1.408], [7.627, 1.907, 15.082], [4.572, 14.851, 9.109], [5.273, 8.928, 10.122], [9.925, 8.741, 0.031], [13.461, 9.24, 2.456], [12.836, 13.52, 9.044], [11.472, 11.527, 0.965], [8.269, 9.017, 6.844], [1.471, 3.341, 3.327], [9.834, 11.007, 12.104], [2.116, 9.541, 2.986], [3.435, 0.351, 1.007], [4.024, 12.857, 12.759], [13.792, 10.133, 12.954], [14.851, 11.377, 9.039], [12.464, 2.519, 5.004], [11.105, 5.802, 3.432], [4.178, 7.688, 6.258], [13.379, 2.238, 11.837], [5.799, 10.597, 3.716], [10.227, 4.254, 5.802], [8.934, 13.006, 0.786], [2.168, 9.303, 0.064], [12.754, 14.236, 6.248], [6.737, 5.142, 12.281], [14.39, 8.621, 6.086], [8.443, 13.445, 7.842], [0.232, 12.12, 11.762], [10.717, 2.61, 8.61], [3.018, 0.237, 5.723], [7.774, 5.467, 9.428], [0.243, 7.473, 3.641], [15.207, 4.616, 15.183], [3.943, 2.002, 13.508]], "Te": [[3.332, 13.772, 3.332], [1.057, 3.42, 12.818], [2.683, 14.938, 11.265], [15.093, 10.85, 0.291], [11.043, 0.798, 10.777], [2.468, 10.489, 11.995], [14.798, 0.428, 9.278], [6.094, 12.491, 10.073], [8.836, 12.983, 4.22], [9.99, 15.084, 14.31], [12.531, 13.729, 2.368], [7.627, 2.69, 8.343], [0.032, 7.119, 13.779], [5.859, 10.558, 6.613], [13.82, 4.457, 3.474], [2.235, 5.372, 1.379], [15.091, 11.949, 4.862], [7.995, 6.759, 0.374], [11.649, 8.302, 4.768], [10.489, 11.363, 7.87], [4.202, 2.271, 3.933], [2.307, 13.295, 7.945], [10.616, 5.185, 10.107], [5.973, 14.766, 6.187], [4.097, 11.46, 0.465], [14.205, 0.015, 13.315], [0.815, 1.533, 1.154], [10.403, 8.246, 12.622], [12.015, 3.483, 14.094], [2.851, 2.142, 8.077], [8.596, 2.869, 12.331], [5.402, 3.749, 15.231], [2.358, 5.474, 5.757], [4.574, 8.121, 3.033], [7.179, 6.486, 6.037], [7.792, 11.288, 14.033], [4.558, 3.671, 11.17], [6.635, 15.159, 1.869], [5.232, 8.043, 12.724], [4.669, 6.458, 8.854], [13.782, 2.744, 8.075], [1.88, 9.244, 7.35], [10.624, 1.639, 2.769], [6.073, 15.265, 13.493], [1.457, 6.817, 9.943], [8.105, 8.648, 9.677], [10.245, 0.219, 6.774], [12.848, 9.477, 9.958], [8.416, 9.724, 3.328], [7.187, 4.125, 3.073], [12.351, 7.271, 0.759], [0.236, 0.837, 5.021]]}}, "structure_as_vasp_had_left_it": {"cubic_cell_side_angstrom": 15.281, "positions_angstrom": {"Sb": [[6.843, 1.183, 10.717], [8.021, 0.469, 4.328], [2.515, 11.529, 5.663], [13.971, 6.849, 10.265], [4.494, 3.737, 6.448], [8.262, 6.764, 3.323], [0.376, 14.13, 2.997], [11.088, 6.463, 7.468], [2.193, 13.386, 14.933], [12.382, 0.938, 0.202], [8.497, 14.038, 10.653], [11.347, 11.968, 5.167], [2.391, 5.969, 12.49], [13.937, 6.08, 7.464], [11.986, 12.338, 13.523], [9.433, 3.864, 1.397], [7.632, 1.906, 15.072], [4.569, 14.854, 9.114], [5.265, 8.944, 10.13], [9.909, 8.758, 0.034], [13.461, 9.244, 2.452], [12.844, 13.523, 9.04], [11.473, 11.531, 0.968], [8.275, 9.012, 6.84], [1.467, 3.347, 3.343], [9.822, 11.017, 12.098], [2.122, 9.542, 2.982], [3.445, 0.37, 0.997], [4.032, 12.843, 12.764], [13.784, 10.125, 12.95], [14.876, 11.383, 9.041], [12.478, 2.524, 5.013], [11.106, 5.808, 3.414], [4.175, 7.691, 6.257], [13.393, 2.229, 11.821], [5.8, 10.595, 3.71], [10.219, 4.255, 5.788], [8.927, 13.022, 0.801], [2.177, 9.294, 0.047], [12.769, 14.23, 6.232], [6.716, 5.133, 12.314], [14.39, 8.63, 6.087], [8.433, 13.427, 7.825], [0.241, 12.123, 11.778], [10.693, 2.624, 8.6], [3.019, 0.23, 5.736], [7.759, 5.481, 9.447], [0.249, 7.465, 3.643], [15.188, 4.619, 15.175], [3.926, 1.977, 13.505]], "Te": [[3.342, 13.767, 3.349], [1.052, 3.403, 12.814], [2.665, 14.923, 11.275], [15.098, 10.853, 0.293], [11.037, 0.792, 10.764], [2.465, 10.464, 12.005], [14.8, 0.443, 9.268], [6.093, 12.479, 10.083], [8.847, 12.988, 4.197], [9.99, 15.09, 14.301], [12.549, 13.744, 2.347], [7.619, 2.698, 8.334], [0.056, 7.126, 13.762], [5.846, 10.549, 6.62], [13.826, 4.45, 3.446], [2.227, 5.375, 1.382], [15.084, 11.946, 4.854], [7.978, 6.763, 0.375], [11.645, 8.303, 4.772], [10.508, 11.343, 7.858], [4.21, 2.266, 3.941], [2.295, 13.286, 7.947], [10.606, 5.191, 10.11], [5.978, 14.763, 6.216], [4.109, 11.459, 0.473], [14.206, 0.004, 13.318], [0.814, 1.532, 1.159], [10.385, 8.247, 12.618], [12.02, 3.504, 14.076], [2.857, 2.133, 8.097], [8.599, 2.877, 12.327], [5.398, 3.757, 15.208], [2.339, 5.466, 5.769], [4.579, 8.11, 3.034], [7.178, 6.473, 6.051], [7.782, 11.286, 14.037], [4.557, 3.66, 11.152], [6.636, 15.155, 1.867], [5.211, 8.036, 12.74], [4.662, 6.468, 8.863], [13.785, 2.782, 8.076], [1.873, 9.242, 7.359], [10.621, 1.639, 2.768], [6.069, 15.25, 13.477], [1.449, 6.786, 9.92], [8.105, 8.641, 9.685], [10.244, 0.21, 6.771], [12.858, 9.475, 9.962], [8.424, 9.713, 3.341], [7.176, 4.109, 3.079], [12.348, 7.276, 0.746], [0.235, 0.845, 5.038]]}}, "notes_on_the_results": {"why_null": "Values of youngs_modulus_gpa, bulk_modulus_gpa and shear_modulus_gpa that aren't known to be sound are left out."}, "run_times": ["melt and quench on a learned NEP in LAMMPS, and an anneal on PET-MAD-S 1.6, 6 runs (98 to 102 atoms): 730 to 1,007 s each on 4 vCPUs (Intel Xeon).", "r²SCAN+rVV10 relaxation in our DFT code, 6 runs (98 to 102 atoms): 75 to 240 s each on 8 vCPUs (AMD EPYC, Intel Xeon).", "r²SCAN optical spectrum and HSE06 levels in our DFT code, 6 runs (98 to 102 atoms): 126 to 268 s each on 16 vCPUs (AMD EPYC, Intel Xeon)."]}